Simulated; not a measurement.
{"material": "Si₀.₃₁₂₅Ge₀.₆₂₅Sn₀.₀₆₂₅/Ge on Ge(001)", "family": "junctions of silicon, germanium and tin", "design": {"substrate": "Ge", "face": "001", "first": "Si0.3125Ge0.625Sn0.0625", "second": "Ge"}, "junction": "Si₀.₃₁₂₅Ge₀.₆₂₅Sn₀.₀₆₂₅/Ge on Ge(001)", "substrate": "Ge", "face": "001", "method": "VASP. Each layer is strained to the substrate's lattice and relaxed in r²SCAN+rVV10. Its band edges are HSE06's, plus the shift that spin–orbit coupling gives the valence edge in r²SCAN. A superlattice of the two, relaxed in r²SCAN, lines them up. An alloy's conduction edge is the centre of its lowest unfolded valley. Its valence edge comes from the centre of its cell's three top levels, split again by the standard three-band formula, with its parents' calculated splitting under this strain and the cell's own strength of spin–orbit coupling.", "check_against_measurements": {"summary": "Against 19 measured junctions on (001), the barrier for holes missed by 0.10 eV on average, which passed narrowly. Most were measured by only one laboratory each, 17 have pure silicon as one side, and only three differ in tin, by up to 10%. The four barriers for electrons all join silicon to alloys with at most 35% germanium, so those in germanium-rich or tin alloys are unchecked, as are junctions of germanium with its tin alloys, the (110) face and the gaps.", "properties": {"barrier for holes": {"bar": "met", "least_change_taken_as_resolved": "0.2 eV"}, "barrier for electrons": {"bar": "missed, with only four measured junctions against the six needed, though those were 0.05 eV off on average", "least_change_taken_as_resolved": "0.2 eV"}}}, "limits": "The atoms are at rest and the interfaces abrupt. Each layer is taken as coherent and uniform, whether or not it could be grown so. This method's gaps are mostly too small, by up to about 0.3 eV in cubic III–V compounds, 0.5 in cubic II–VI ones and 0.9 in ZnO, so it can close a narrow gap that is really open. Against the centre of the top levels in cells of 256 atoms, in r²SCAN without spin–orbit coupling, an alloy's valence edge was mostly within 0.04 eV, but up to 0.12 too low in alloys of very unlike anions, whose highest, partly localised level lay up to 0.18 above it. The small cell also mixes the valleys, so the conduction edge can lie 0.3 eV above the cell's lowest level, and is then uncertain by about 0.1.", "definition": "A barrier is the step in energy that a carrier meets in passing from the first layer into the second, as the mean of the superlattice's two interfaces. For electrons it is the second layer's conduction edge less the first's, and for holes the first layer's valence edge less the second's.", "barriers_eV": {"HSE06": {"electrons": 0.031, "holes": -0.113}, "HSE06 with spin–orbit coupling": {"electrons": 0.031, "holes": -0.128}}, "alignment_as_calculated": "of type II, with electrons in the first layer and holes in the second, whose edges lie 0.68 eV apart, though its smaller barrier is near enough to zero for the method's error to change the type", "first_layer": {"material": "Si0.3125Ge0.625Sn0.0625", "cell": "one special quasirandom structure of 32 atoms", "unstrained_a_by_Vegards_law_A": 5.637, "mean_strain_in_plane_percent": 0.23, "strain_along_growth_axis_percent": -0.27, "mean_tensile_stress_in_plane_GPa": 0.5, "mean_bond_lengths_A": {"Ge–Ge": 2.452, "Ge–Sn": 2.56, "Si–Ge": 2.416, "Si–Si": 2.378, "Si–Sn": 2.539}, "band_gap_eV": {"HSE06": 0.894, "HSE06 with spin–orbit coupling": 0.813}, "HSE06_valleys_above_conduction_edge_eV": {"Δ": [0.07, 0.06, 0.0], "X": [0.19, 0.15, 0.09], "L": [0.11, 0.16, 0.09, 0.12], "Γ": [0.63]}, "splitting_of_top_two_valence_bands_from_its_parents_under_this_strain_eV": 0.021, "small_cells_own_highest_level_above_the_valence_edge_eV": 0.017, "structure_before_relaxing": {"cell_A": [[7.99, 0.0, 0.0], [0.0, 7.99, 0.0], [0.0, 0.0, 11.25]], "symbols": ["Si", "Sn", "Ge", "Si", "Si", "Ge", "Si", "Ge", "Ge", "Ge", "Ge", "Ge", "Sn", "Si", "Ge", "Ge", "Ge", "Ge", "Si", "Si", "Si", "Ge", "Ge", "Ge", "Ge", "Ge", "Ge", "Si", "Ge", "Ge", "Si", "Ge"], "positions_A": [[0.0, 0.0, 0.703], [1.998, 0.0, 2.109], [1.998, 1.998, 3.516], [0.0, 1.998, 4.922], [0.0, 0.0, 6.328], [1.998, 0.0, 7.734], [1.998, 1.998, 9.14], [0.0, 1.998, 10.547], [0.0, 3.995, 0.703], [1.998, 3.995, 2.109], [1.998, 5.993, 3.516], [0.0, 5.993, 4.922], [0.0, 3.995, 6.328], [1.998, 3.995, 7.734], [1.998, 5.993, 9.14], [0.0, 5.993, 10.547], [3.995, 0.0, 0.703], [5.993, 0.0, 2.109], [5.993, 1.998, 3.516], [3.995, 1.998, 4.922], [3.995, 0.0, 6.328], [5.993, 0.0, 7.734], [5.993, 1.998, 9.14], [3.995, 1.998, 10.547], [3.995, 3.995, 0.703], [5.993, 3.995, 2.109], [5.993, 5.993, 3.516], [3.995, 5.993, 4.922], [3.995, 3.995, 6.328], [5.993, 3.995, 7.734], [5.993, 5.993, 9.14], [3.995, 5.993, 10.547]]}, "structure_after_relaxing": {"cell_A": [[7.99, 0.0, 0.0], [0.0, 7.99, 0.0], [0.0, 0.0, 11.243]], "symbols": ["Si", "Sn", "Ge", "Si", "Si", "Ge", "Si", "Ge", "Ge", "Ge", "Ge", "Ge", "Sn", "Si", "Ge", "Ge", "Ge", "Ge", "Si", "Si", "Si", "Ge", "Ge", "Ge", "Ge", "Ge", "Ge", "Si", "Ge", "Ge", "Si", "Ge"], "positions_A": [[-0.093, 0.005, 0.619], [1.988, -0.002, 2.07], [2.009, 2.048, 3.619], [-0.042, 1.899, 4.877], [-0.004, 0.029, 6.303], [2.003, 0.037, 7.68], [2.016, 1.999, 9.121], [0.014, 1.988, 10.502], [-0.007, 3.991, 0.713], [2.0, 3.992, 2.143], [2.038, 5.936, 3.598], [-0.008, 6.086, 4.904], [0.007, 3.964, 6.357], [2.092, 3.964, 7.811], [2.012, 5.995, 9.118], [-0.044, 6.003, 10.509], [4.084, 0.008, 0.623], [6.001, 0.036, 2.092], [5.981, 1.973, 3.544], [4.034, 1.981, 4.949], [3.999, 0.004, 6.289], [5.987, -0.02, 7.685], [5.976, 1.992, 9.12], [3.979, 1.995, 10.506], [4.001, 3.986, 0.709], [5.989, 3.96, 2.157], [5.957, 6.016, 3.524], [4.003, 6.007, 4.97], [3.991, 3.99, 6.333], [5.903, 4.025, 7.814], [5.98, 6.005, 9.116], [4.039, 5.995, 10.514]]}}, "second_layer": {"material": "Ge", "cell": "four atoms", "unstrained_a_by_Vegards_law_A": 5.65, "mean_strain_in_plane_percent": 0.0, "strain_along_growth_axis_percent": 0.0, "mean_tensile_stress_in_plane_GPa": -0.0, "mean_bond_lengths_A": {"Ge–Ge": 2.447}, "band_gap_eV": {"HSE06": 0.812, "HSE06 with spin–orbit coupling": 0.716}, "HSE06_valleys_above_conduction_edge_eV": {"L": [-0.0, -0.0, 0.0, 0.0], "Γ": [0.09], "Δ": [0.24, 0.24, 0.24], "X": [0.44, 0.44, 0.44]}, "r2SCAN_splitting_of_top_two_valence_bands_eV": 0.0, "structure_before_relaxing": {"cell_A": [[3.995, 0.0, 0.0], [0.0, 3.995, 0.0], [0.0, 0.0, 5.65]], "symbols": ["Ge", "Ge", "Ge", "Ge"], "positions_A": [[0.0, 0.0, 0.706], [1.998, 0.0, 2.119], [1.998, 1.998, 3.531], [0.0, 1.998, 4.944]]}, "structure_after_relaxing": {"cell_A": [[3.995, 0.0, 0.0], [0.0, 3.995, 0.0], [0.0, 0.0, 5.65]], "symbols": ["Ge", "Ge", "Ge", "Ge"], "positions_A": [[0.0, 0.0, 0.706], [1.998, 0.0, 2.119], [1.998, 1.998, 3.531], [0.0, 1.998, 4.944]]}}, "superlattice_before_relaxing": {"cell_A": [[7.99, 0.0, 0.0], [0.0, 7.99, 0.0], [0.0, 0.0, 33.814]], "symbols": ["Si", "Sn", "Ge", "Si", "Si", "Ge", "Si", "Ge", "Ge", "Ge", "Ge", "Ge", "Sn", "Si", "Ge", "Ge", "Ge", "Ge", "Si", "Si", "Si", "Ge", "Ge", "Ge", "Ge", "Ge", "Ge", "Si", "Ge", "Ge", "Si", "Ge", "Si", "Sn", "Ge", "Si", "Ge", "Ge", "Ge", "Ge", "Ge", "Ge", "Si", "Si", "Ge", "Ge", "Ge", "Si", "Ge", "Ge", "Ge", "Ge", "Ge", "Ge", "Ge", "Ge", "Ge", "Ge", "Ge", "Ge", "Ge", "Ge", "Ge", "Ge", "Ge", "Ge", "Ge", "Ge", "Ge", "Ge", "Ge", "Ge", "Ge", "Ge", "Ge", "Ge", "Ge", "Ge", "Ge", "Ge", "Ge", "Ge", "Ge", "Ge", "Ge", "Ge", "Ge", "Ge", "Ge", "Ge", "Ge", "Ge", "Ge", "Ge", "Ge", "Ge"], "positions_A": [[7.898, 0.005, 0.619], [1.988, 7.988, 2.07], [2.009, 2.048, 3.619], [7.948, 1.899, 4.877], [7.986, 0.029, 6.303], [2.003, 0.037, 7.68], [2.016, 1.999, 9.121], [0.014, 1.988, 10.502], [7.984, 3.991, 0.713], [2.0, 3.992, 2.143], [2.038, 5.936, 3.598], [7.982, 6.086, 4.904], [0.007, 3.964, 6.357], [2.092, 3.964, 7.811], [2.012, 5.995, 9.118], [7.946, 6.003, 10.509], [4.084, 0.008, 0.623], [6.001, 0.036, 2.092], [5.981, 1.973, 3.544], [4.034, 1.981, 4.949], [3.999, 0.004, 6.289], [5.987, 7.97, 7.685], [5.976, 1.992, 9.12], [3.979, 1.995, 10.506], [4.001, 3.986, 0.709], [5.989, 3.96, 2.157], [5.957, 6.016, 3.524], [4.003, 6.007, 4.97], [3.991, 3.99, 6.333], [5.903, 4.025, 7.814], [5.98, 6.005, 9.116], [4.039, 5.995, 10.514], [7.898, 0.005, 11.862], [1.988, 7.988, 13.313], [2.009, 2.048, 14.862], [7.948, 1.899, 16.12], [7.984, 3.991, 11.956], [2.0, 3.992, 13.386], [2.038, 5.936, 14.841], [7.982, 6.086, 16.147], [4.084, 0.008, 11.866], [6.001, 0.036, 13.335], [5.981, 1.973, 14.787], [4.034, 1.981, 16.192], [4.001, 3.986, 11.952], [5.989, 3.96, 13.4], [5.957, 6.016, 14.767], [4.003, 6.007, 16.213], [7.99, 7.99, 17.571], [1.998, 7.99, 18.983], [1.998, 1.998, 20.396], [7.99, 1.998, 21.808], [7.99, 7.99, 23.221], [1.998, 7.99, 24.633], [1.998, 1.998, 26.046], [7.99, 1.998, 27.458], [7.99, 7.99, 28.871], [1.998, 7.99, 30.283], [1.998, 1.998, 31.696], [7.99, 1.998, 33.108], [7.99, 3.995, 17.571], [1.998, 3.995, 18.983], [1.998, 5.993, 20.396], [7.99, 5.993, 21.808], [7.99, 3.995, 23.221], [1.998, 3.995, 24.633], [1.998, 5.993, 26.046], [7.99, 5.993, 27.458], [7.99, 3.995, 28.871], [1.998, 3.995, 30.283], [1.998, 5.993, 31.696], [7.99, 5.993, 33.108], [3.995, 7.99, 17.571], [5.993, 7.99, 18.983], [5.993, 1.998, 20.396], [3.995, 1.998, 21.808], [3.995, 7.99, 23.221], [5.993, 7.99, 24.633], [5.993, 1.998, 26.046], [3.995, 1.998, 27.458], [3.995, 7.99, 28.871], [5.993, 7.99, 30.283], [5.993, 1.998, 31.696], [3.995, 1.998, 33.108], [3.995, 3.995, 17.571], [5.993, 3.995, 18.983], [5.993, 5.993, 20.396], [3.995, 5.993, 21.808], [3.995, 3.995, 23.221], [5.993, 3.995, 24.633], [5.993, 5.993, 26.046], [3.995, 5.993, 27.458], [3.995, 3.995, 28.871], [5.993, 3.995, 30.283], [5.993, 5.993, 31.696], [3.995, 5.993, 33.108]]}, "superlattice_after_relaxing": {"cell_A": [[7.99, 0.0, 0.0], [0.0, 7.99, 0.0], [0.0, 0.0, 33.814]], "symbols": ["Si", "Sn", "Ge", "Si", "Si", "Ge", "Si", "Ge", "Ge", "Ge", "Ge", "Ge", "Sn", "Si", "Ge", "Ge", "Ge", "Ge", "Si", "Si", "Si", "Ge", "Ge", "Ge", "Ge", "Ge", "Ge", "Si", "Ge", "Ge", "Si", "Ge", "Si", "Sn", "Ge", "Si", "Ge", "Ge", "Ge", "Ge", "Ge", "Ge", "Si", "Si", "Ge", "Ge", "Ge", "Si", "Ge", "Ge", "Ge", "Ge", "Ge", "Ge", "Ge", "Ge", "Ge", "Ge", "Ge", "Ge", "Ge", "Ge", "Ge", "Ge", "Ge", "Ge", "Ge", "Ge", "Ge", "Ge", "Ge", "Ge", "Ge", "Ge", "Ge", "Ge", "Ge", "Ge", "Ge", "Ge", "Ge", "Ge", "Ge", "Ge", "Ge", "Ge", "Ge", "Ge", "Ge", "Ge", "Ge", "Ge", "Ge", "Ge", "Ge", "Ge"], "positions_A": [[7.878, 0.003, 0.656], [2.003, 7.998, 2.059], [2.012, 2.035, 3.644], [7.946, 1.893, 4.895], [7.986, 0.027, 6.319], [2.003, 0.038, 7.691], [2.02, 1.994, 9.134], [0.019, 1.984, 10.506], [7.978, 3.987, 0.763], [2.0, 3.98, 2.177], [2.044, 5.946, 3.602], [7.989, 6.09, 4.917], [0.009, 3.963, 6.372], [2.094, 3.964, 7.831], [2.016, 6.001, 9.131], [7.948, 6.009, 10.513], [4.098, 0.01, 0.587], [5.98, 0.029, 2.115], [5.974, 1.967, 3.568], [4.033, 1.978, 4.974], [3.998, 0.002, 6.307], [5.987, 7.967, 7.696], [5.973, 1.983, 9.135], [3.977, 1.98, 10.528], [4.001, 3.978, 0.747], [5.984, 3.961, 2.198], [5.949, 6.017, 3.555], [3.997, 6.007, 4.993], [3.987, 3.99, 6.353], [5.901, 4.025, 7.835], [5.976, 6.012, 9.132], [4.039, 6.012, 10.536], [7.907, 0.006, 11.869], [1.959, 7.987, 13.374], [1.991, 2.089, 14.875], [7.949, 2.025, 16.172], [7.988, 3.993, 11.944], [2.003, 3.998, 13.366], [2.021, 5.901, 14.869], [7.968, 5.967, 16.2], [4.076, 0.01, 11.929], [6.033, 0.041, 13.362], [6.006, 2.001, 14.79], [4.042, 2.013, 16.149], [4.003, 3.987, 11.942], [5.994, 3.959, 13.376], [5.979, 5.994, 14.757], [4.025, 5.978, 16.175], [7.986, 8.026, 17.54], [2.009, 8.003, 18.939], [2.01, 1.998, 20.372], [7.997, 1.994, 21.786], [7.995, 7.989, 23.202], [1.998, 7.989, 24.616], [1.998, 1.994, 26.026], [7.995, 1.99, 27.441], [7.99, 7.988, 28.868], [1.992, 7.985, 30.296], [1.979, 1.998, 31.708], [7.96, 1.992, 33.126], [7.957, 3.96, 17.591], [2.013, 3.984, 18.942], [2.002, 5.994, 20.348], [7.999, 5.997, 21.78], [7.992, 3.997, 23.197], [1.997, 3.997, 24.617], [1.998, 5.997, 26.028], [7.994, 6.0, 27.439], [8.004, 3.997, 28.835], [1.98, 3.998, 30.292], [1.982, 5.989, 31.726], [7.955, 5.994, 33.139], [4.007, 7.997, 17.507], [5.988, 7.998, 18.956], [5.984, 1.986, 20.397], [3.991, 1.994, 21.804], [3.991, 7.986, 23.207], [5.992, 7.989, 24.616], [5.989, 1.997, 26.034], [3.987, 1.995, 27.452], [3.99, 7.988, 28.874], [5.993, 7.987, 30.285], [6.004, 2.03, 31.655], [4.017, 2.032, 33.064], [4.036, 3.989, 17.539], [5.984, 3.988, 19.011], [5.992, 6.005, 20.381], [3.989, 5.998, 21.783], [3.993, 4.001, 23.203], [5.993, 3.998, 24.616], [5.99, 5.994, 26.035], [3.988, 5.995, 27.45], [3.978, 3.996, 28.863], [6.006, 3.996, 30.225], [6.001, 5.958, 31.665], [4.021, 5.954, 33.091]]}, "run_times": ["r²SCAN+rVV10 relaxation of a strained layer in VASP, 2 runs (4 to 32 atoms): 76 to 1,615 s each on 16 vCPUs (AMD EPYC, Intel Xeon).", "r²SCAN and HSE06 levels of a strained layer in VASP, 2 runs (4 to 32 atoms): 237 to 1,684 s each on 16 vCPUs (AMD EPYC, Intel Xeon).", "r²SCAN levels of a strained layer, without and with spin–orbit coupling, in VASP, 2 runs (4 to 32 atoms): 44 to 632 s each on 16 vCPUs (AMD EPYC).", "r²SCAN relaxation of the superlattice in VASP (96 atoms): 2,002 s on 60 vCPUs (Intel Xeon)."]}